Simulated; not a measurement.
{"material": "amorphous Si₀.₇Zn₀.₃O₁.₇ on 4H-SiC", "family": "amorphous insulators on GaN and silicon carbide", "design": {"channel": "4H-SiC", "host": "Si", "guest": "Zn", "share": 0.3, "nitrogen": 0}, "what": "band alignment of amorphous Si₀.₇Zn₀.₃O₁.₇ on 4H-SiC(0001)", "method": "The line-up is the mean of 10 stacks in r²SCAN, and the insulator's edges are the median of 6 vibrating cells in dielectric-dependent PBE0. All were quenched with the learned potential PET-MAD. The channel's edges are HSE06's, with spin–orbit coupling. The code is our DFT code, but for the channel's lattice and spin–orbit shift and the permittivity, which are VASP's. The interfaces are abrupt, with no interlayer. A stack has a gap if r²SCAN gives it over 0.3 eV at its one k-point. The others are averaged in, and the barriers are unsound if they are the majority. The optical permittivity is from r²SCAN in VASP.", "check_against_measurements": {"summary": "Barriers for holes were compared with 18 photoemission values from three groups, mostly of simple oxides on GaN. A change of insulator within one group's values was 0.63 eV off, against 1.03 eV for predicting no change, but among the metal oxides alone it was hardly better than predicting no change. Barriers for electrons failed the same check (1.6 eV off, no better than no change), and oxynitrides, the interface's own dipole and the other properties are unchecked.", "properties": {"barrier for holes": {"bar": "missed, with an error in a change of 0.63 eV, where 0.5 was allowed and predicting no change gives 1.03", "least_change_taken_as_resolved": "0.65 eV"}}, "failed": {"barrier for electrons": "an error in a change of 1.63 eV, against a bar of 0.50 and 1.60 for predicting no change"}}, "known_limit": "Against 12 measured cases on GaN and SiC, ten of this method's conduction edges were within about 0.8 eV, as often high as low. MgO's was about 3 eV too low, and that of an oxide of Al and Ti 1.5 eV too high. So a change in the barrier for electrons between insulators was no better than predicting none.", "caveats": ["By our own rule, a cell is partly crystallised if its cations' strongest Bragg peak is over half a perfect crystal's. Glassy ones have 0.15 to 0.4 of it, and some lie between.", "The hybrid's gaps of these glasses can miss those of real films by about 2 eV either way. Silica's is 9.9 eV against a measured 8.9 (Afanas'ev and Stesmans, 2000), and MgO's barriers on GaN are 2.3 eV for holes and 0.1 for electrons, against a measured 1.2 and 2.8 (Supardan and colleagues, 2019)."], "against_photoemission": "This very pair wasn't compared. In the check's SiO₂ on 4H-SiC, the insulator's conduction edge over the channel's valence edge is 0.13 eV above one group's measured value, and the barrier for holes is 0.88 eV above one group's measured value. This design may miss by another amount.", "percent_of_stacks_with_a_gap": 100.0, "channel_gap_ev": 3.137, "values": {"electron_barrier_ev": 1.4, "hole_barrier_ev": 3.063, "insulator_gap_ev": 7.6, "density_g_cm3": 2.815, "optical_permittivity": 2.365}, "standard_errors_of_sampling": {"electron_barrier_ev": 0.157, "hole_barrier_ev": 0.163, "insulator_gap_ev": 0.19, "density_g_cm3": 0.037, "optical_permittivity": 0.023}, "partly_crystallised_but_counted_with_the_rest": {"stacks": "0 of 10", "cells_of_the_glass": "0 of 6"}, "definitions": "The barrier for holes is the channel's valence edge less the insulator's, and that for electrons is the insulator's conduction edge less the channel's. By our own rule, the glass's valence edge passes over one filled level for every 20 anions, which in oxides usually puts it 0.2 to 0.7 eV under the highest, and with nitrogen can put it further. Its conduction edge passes over up to as many empty levels that are spread over fewer than ten atoms.", "run_times": ["r²SCAN and HSE06 on the channel's crystal in our DFT code (8 atoms): 8 s on 16 vCPUs (Intel Xeon).", "melt, quench and vibrations of the glass with PET-MAD, 6 runs (119 atoms): 2,493 to 3,565 s each on 4 vCPUs (AMD EPYC).", "r²SCAN relaxation of the glass in our DFT code, 6 runs (119 atoms): 314 to 859 s each on 16 vCPUs (AMD EPYC).", "levels of the glass in our DFT code, once with HSE06 and twice with dielectric-dependent PBE0, 6 runs (119 atoms): 268 to 503 s each on 16 vCPUs (AMD EPYC, Intel Xeon).", "melt and quench of the insulator on the channel with PET-MAD, 10 runs (288 atoms): 890 to 1,532 s each on 16 vCPUs (AMD EPYC, Intel Xeon).", "r²SCAN relaxation of the stack in our DFT code, 10 runs (384 atoms): 181 to 526 s each on 16 vCPUs (AMD EPYC, Intel Xeon)."]}